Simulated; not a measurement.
{"formula": "K2NaScBr6", "space_group": "P2_1/c", "property": "spin–orbit splittings at the band edges", "method": {"name": "r²SCAN with spin–orbit coupling", "program": "dft", "known_error": "In our tests on 11 semiconductors with no atom heavier than tellurium, r²SCAN's split-off energies were typically 5% under the measured ones (in Carrier and Wei, arXiv:cond-mat/0403409), while its gaps are usually too narrow, and its spin splittings have had only one test against measurement (Sakano et al., arXiv:1205.3005)."}, "notes": ["The bands, and so the gap, were made self-consistent with spin–orbit coupling, with no atom moved.", "The crystal has an inversion, which with time reversal keeps every level twofold, so no band's spins are split.", "The remaining notes are on the crystal's structure and ground state.", "The gap of a halide in r²SCAN+rVV10 is typically 25 to 35% too narrow, by our tests."], "values": {"r²SCAN_gap_without_the_coupling_eV": 3.79, "r²SCAN_gap_with_the_coupling_eV": 3.63, "valence_top_at": "Γ", "conduction_bottom_at": "Γ", "valence_spin_splitting_meV": 0, "valence_spin_splitting_coefficient_α_eV_Å": 0, "conduction_spin_splitting_meV": 0, "conduction_spin_splitting_coefficient_α_eV_Å": 0}, "structure": {"cell": {"a": 7.322, "b": 7.793, "c": 12.869, "beta": 124.26}, "sites": [["K", "4e", 0.2215, 0.0816, 0.7508], ["Na", "2a", 0, 0, 0], ["Sc", "2d", 0.5, 0, 0.5], ["Br", "4e", 0.1544, 0.1822, 0.4527], ["Br", "4e", 0.2759, 0.7094, 0.4532], ["Br", "4e", 0.3578, 0.0179, 0.2607]], "relaxed_in": "r²SCAN+rVV10", "starting_structure": "a calculated one from the Open Quantum Materials Database"}, "ground_state": {"method": "r²SCAN+rVV10", "program": "dft", "energy_above_hull_meV_per_atom": 0, "magnetic_order": "none"}, "notes_on_the_results": {"notes": ["Without the coupling, neither edge is a threefold level that lies clear of the other bands, so no split-off energy is given.", "The remaining notes are on the crystal's structure and ground state.", "An estimate puts this formula's other structure higher. It rests on a stored DFT result in the DFT code's r²SCAN, shifted by a fit to the scale of the DFT code's r²SCAN+rVV10. Only the shift depends on a structure that a learned potential relaxed."]}, "run_times": {"this_property": ["r²SCAN single point (20 atoms, 24 k-points): 17 s on 4 vCPUs (Intel Xeon).", "r²SCAN single point (20 atoms, 72 k-points): 9 s on 16 vCPUs (AMD EPYC).", "r²SCAN single point with band energies, 2 runs (20 atoms, 24 k-points): 5 s (bands at 20 k-points) and 14 s (bands at 54 k-points) on 16 vCPUs.", "r²SCAN+SOC single point with band energies (20 atoms, 24 k-points, with a search for the band edges over many further k-points): 34 s on 16 vCPUs (Intel Xeon).", "Together these used 18 vCPU-minutes."]}}